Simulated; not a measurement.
{"formula": "Cs2NaAlF6", "space_group": "R-3m", "property": "spin–orbit splittings at the band edges", "method": {"name": "r²SCAN with spin–orbit coupling", "program": "dft", "known_error": "In our tests on 11 semiconductors with no atom heavier than tellurium, r²SCAN's split-off energies were typically 5% under the measured ones (in Carrier and Wei, arXiv:cond-mat/0403409), while its gaps are usually too narrow, and its spin splittings have had only one test against measurement (Sakano et al., arXiv:1205.3005)."}, "notes": ["The bands, and so the gap, were made self-consistent with spin–orbit coupling, with no atom moved.", "The crystal has an inversion, which with time reversal keeps every level twofold, so no band's spins are split.", "Coordinates of k are in the reciprocal axes of the conventional cell.", "The remaining notes are on the crystal's structure and ground state.", "The gap of a halide in r²SCAN is typically 25 to 35% too narrow, by our tests."], "caution": "The crystal's structure or ground state is in some doubt; see the notes after the results.", "structure": {"cell": {"a": 6.168, "c": 29.746}, "sites": [["Cs", "6c", 0, 0, 0.128], ["Cs", "6c", 0, 0, 0.2808], ["Na", "6c", 0, 0, 0.402], ["Al", "3a", 0, 0, 0], ["Al", "3b", 0, 0, 0.5], ["F", "18h", 0.1368, 0.8632, 0.4635], ["F", "18h", 0.1411, 0.8589, 0.035]], "relaxed_in": "r²SCAN", "starting_structure": "a measured one from the Crystallography Open Database"}, "values": {"r²SCAN_gap_without_the_coupling_eV": 7.97, "r²SCAN_gap_with_the_coupling_eV": 7.97, "valence_top_at": "near k = (0, 0.25, 1.5)", "conduction_bottom_at": "Γ", "valence_spin_splitting_meV": 0, "valence_spin_splitting_coefficient_α_eV_Å": 0, "conduction_spin_splitting_meV": 0, "conduction_spin_splitting_coefficient_α_eV_Å": 0}, "ground_state": {"method": "r²SCAN", "program": "dft", "energy_above_hull_meV_per_atom": 0, "magnetic_order": "none"}, "notes_on_the_results": {"notes": ["Without the coupling, neither edge is a threefold level that lies clear of the other bands, so no split-off energy is given.", "The remaining notes are on the crystal's structure and ground state.", "Learned potentials relaxed some other structures of this formula and put them higher, and DFT didn't calculate them, so one may still be lower."]}, "run_times": {"this_property": ["r²SCAN+SOC single point with band energies (20 atoms, 32 k-points, with a search for the band edges over many further k-points): 17 s on 16 vCPUs (AMD EPYC)."]}}